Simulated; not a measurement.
{"formula": "Rb2Si2O5", "space_group": "C2/c", "property": "orbital make-up of the electronic states", "method": {"name": "r²SCAN, with Löwdin's projections of the states", "program": "our DFT code", "known_error": "In our tests on 61 crystals, our DFT code and VASP agreed within 0.05 eV on a centre and 1 point on a share nine times in ten, but another choice of orbitals often changes a share by 10 to 60% of itself, and typically moves a centre by 0.1 eV, or by 0.3 for an early metal's d and 0.7 for a metal's p."}, "notes": ["Our DFT code projects the states on free atoms' orbitals, made orthogonal by Löwdin's method, and our own script averages over energy, so counts and shares are approximate.", "A shell's centre is the mean energy of the middle 80% of its filled states, over all its element's atoms, and its marks are the means around their 10% and 90% points. Its count includes its share of the bonds, so a formally empty shell has one too.", "What a shell has below the lowest energy that is counted, as in the 2s bands of N, O and F, is left out, so its count can be short.", "Energies are from the valence-band top, and states are counted down to −12 eV, or −17 for Rb 4p. A shell may have gaps between its marks, so its centre is a mean and needn't be a level. Weight in a distant band can pull a mark far out, and the centre too.", "The shares of the highest filled and the lowest empty state are means over any states that are degenerate with them. Those within 0.3 eV can differ, since a flatter band nearby can outweigh that state.", "These states are calculated without spin–orbit coupling, which would split Rb 4p.", "The remaining notes are on the crystal's structure and ground state.", "The gap in r²SCAN is typically 20 to 30% too narrow, by our tests."], "caution": "Some of these results are doubtful; see the notes after them.", "structure": {"cell": {"a": 10.142, "b": 8.417, "c": 14.752, "beta": 89.79}, "sites": [["Rb", "8f", 0.0799, 0.1132, 0.1038], ["Rb", "8f", 0.1512, 0.4004, 0.5727], ["Si", "8f", 0.1142, 0.2056, 0.8191], ["Si", "8f", 0.1394, 0.4122, 0.2941], ["O", "4e", 0, 0.3482, 0.25], ["O", "4e", 0, 0.8632, 0.25], ["O", "8f", 0.0814, 0.1684, 0.9211], ["O", "8f", 0.1307, 0.3943, 0.7959], ["O", "8f", 0.1683, 0.3349, 0.3888], ["O", "8f", 0.2466, 0.3767, 0.2127]], "relaxed_in": "r²SCAN", "starting_structure": "a calculated one from the Materials Project"}, "values": {"filled_shells": {"Rb 4p": {"electrons_per_atom": 6.0, "centre_eV": -8.92, "lower_mark_eV": -9.1, "upper_mark_eV": -8.7}, "Si 3p": {"electrons_per_atom": 1.0, "centre_eV": -4.57, "lower_mark_eV": -8.1, "upper_mark_eV": -1.0}, "O 2p": {"electrons_per_atom": 5.2, "centre_eV": -2.49, "lower_mark_eV": -6.9, "upper_mark_eV": -0.3}}, "shares_within_0.3_eV_of_the_valence_band_top_percent": {"O 2p": 95, "Si 3p": 2, "the rest": 3}, "shares_within_0.3_eV_of_the_conduction_band_bottom_percent": {"O 2p": 2, "the rest": 98}, "shares_of_the_highest_filled_state_percent": {"O 2p": 97, "Si 3p": 1, "the rest": 2}, "shares_of_the_lowest_empty_state_percent": {"the rest": 100}}, "ground_state": {"method": "r²SCAN", "program": "our DFT code", "energy_above_hull_meV_per_atom": 10, "magnetic_order": "none"}, "notes_on_the_results": {"notes": ["The highest energy at which Rb 4p holds most of the states is −8.64 eV, with no empty range between that and the next filled states.", "The rest of the states lies in shells that aren't named, such as most elements' outer s, or in no orbital, as between the atoms. At the conduction-band bottom it is so large that the named shells are a poor description. Most metals' empty p shells aren't projected on, so their neighbours' counts and shares take in part of that weight.", "The remaining notes are on the crystal's structure and ground state.", "The crystal's relaxation moved far from the starting structure.", "The crystal lies 10 meV per atom above another structure of this formula, one built by analogy with a form of Cs₂Si₂O₅, in space group P2_1/c."]}, "run_times": {"this_property": ["Our DFT code, r²SCAN single point with density of states (36 atoms, 48 k-points, 324-point k-mesh for the density of states): 71 s on 16 vCPUs (AMD EPYC)."]}}